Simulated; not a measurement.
{"formula": "Sc8Al", "space_group": "I4/mmm", "property": "magnetic ground state among collinear orders", "method": {"name": "r²SCAN", "program": "dft", "known_error": "On metals with no moment on V to Ni or in an f shell in our tests, it told rightly whether a magnet has a net moment or is an antiferromagnet in 4 of 7, gave moments to 7 of 18 that have no magnetic order, and made weak magnets' moments several times too large. Its competing phases and elements may have used any of our builds. Put on one zero, their energies agreed within 0.13 meV per atom in nine of ten, but about one magnetic run in fifty ended in another state."}, "notes": ["The moments are spins alone, and a site's is that within a sphere whose radius is about 0.4 of its atom's shortest bond.", "A label such as Sc1 counts that element's sites, in the structure's order.", "r²SCAN can give a metal moments that are too large, or that the real one lacks, and can choose the wrong order."], "caution": "Some of these results are doubtful; see the notes after them.", "structure": {"cell": {"a": 9.778, "c": 4.48}, "sites": [["Sc", "8h", 0.3423, 0.3423, 0], ["Sc", "8i", 0.3267, 0, 0], ["Al", "2a", 0, 0, 0]], "relaxed_in": "r²SCAN", "starting_structure": "a calculated one from the Alexandria database"}, "values": {"magnetic_order": "antiferromagnetic", "kind_of_order_is_decided_in_this_method": false, "net_moment_μB_per_formula_unit": 0.0, "site_moments_μB": {"Sc1": [0.4, -0.4], "Sc2": [0.31, -0.31], "Al": [0.05, -0.05]}, "list_of_orders": [{"order": "the ground state's order (spins opposed in none of the Sc1–Sc1 pairs at 3.11 Å, none of the Sc1–Sc2 pairs at 3.18 Å, all of the Sc2–Sc2 pairs at 3.28 Å and none at 4.52 Å)", "energy_meV_per_magnetic_atom": -2.0}, {"order": "parallel spins", "energy_meV_per_magnetic_atom": 0}, {"order": "spins opposed in none of the Sc1–Sc1 pairs at 3.11 Å, half of the Sc1–Sc2 pairs at 3.18 Å, half of the Sc2–Sc2 pairs at 3.28 Å and none at 4.52 Å", "energy_meV_per_magnetic_atom": 6.1}, {"order": "spins opposed in all of the Sc1–Sc1 pairs at 3.11 Å, half of the Sc1–Sc2 pairs at 3.18 Å, all of the Sc2–Sc2 pairs at 3.28 Å and all at 4.52 Å (0.2 μB on only half of the Sc)", "energy_meV_per_magnetic_atom": 22}]}, "ground_state": {"method": "r²SCAN", "program": "dft", "energy_above_hull_meV_per_atom": 79}, "notes_on_the_results": {"notes": ["By their coarse meshes of k-points, the list's energies can be several meV off.", "The magnetic order is undecided, since the lowest states are too close to rank with confidence. One of them has a net moment of 4.1 μB per formula unit, and the values are for another. Spins are parallel out to 3.18 Å, and opposed in all of the Sc2–Sc2 pairs at 3.28 Å and in all of the Sc1–Sc2 pairs at 3.35 Å.", "This is the lowest state found from 32 collinear starts. The list's distances and energies, per Sc, are from rougher runs with fewer k-points, on the structure relaxed from parallel spins. With the two compared states relaxed and with the full k-points, this state lies 2.8 meV per Sc below parallel spins. The list leaves out further states, from +18.8 up."]}}